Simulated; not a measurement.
{"formula": "SrPdAl", "space_group": "Pnma", "property": "plasma frequency and Fermi velocity", "method": {"name": "r²SCAN", "program": "The DFT code and BoltzTraP2 26.3.1", "known_error": "In our tests on 28 metals, its plasma frequencies missed the measured ones by 13% in the median and were mostly too high, most of all in the magnets Fe and FeSn, at 1.7 and 2.6 times the measured."}, "notes": ["BoltzTraP2 interpolated the bands from 2232 irreducible k-points. The sums over the Fermi surface are at 300 K, without spin–orbit coupling. The plasma frequency is Drude's, unscreened. All electrons are taken to have one mean free path λ, which isn't calculated. Correlations that make electrons heavier are left out."], "caution": "The crystal's structure or ground state is in some doubt; see the notes after the results.", "structure": {"cell": {"a": 7.474, "b": 4.305, "c": 8.608}, "sites": [["Sr", "4c", 0.0322, 0.25, 0.179], ["Pd", "4c", 0.2922, 0.25, 0.8932], ["Al", "4c", 0.1308, 0.25, 0.5516]], "relaxed_in": "r²SCAN", "starting_structure": "a calculated one from the Alexandria database"}, "values": {"plasma_frequency_eV": 3.66, "rms_fermi_velocity_1e5_m_per_s": 5.14, "resistivity_times_mean_free_path_1e-16_ohm_m2": 20.1, "lowest_plasma_frequency_eV": 2.63, "highest_plasma_frequency_eV": 4.81, "resistivity_times_mean_free_path_along_best_axis_1e-16_ohm_m2": 11.8, "resistivity_times_mean_free_path_along_worst_axis_1e-16_ohm_m2": 37.8}, "ground_state": {"method": "r²SCAN", "program": "dft", "energy_above_hull_meV_per_atom": 43, "magnetic_order": "none"}, "notes_on_the_results": {"notes": ["The plasma frequency is 4.81 eV along b, 3.19 along a and 2.63 along c, with a root mean square of 3.66. On their own k-mesh, these sums have 0.45 states per eV and atom at the Fermi level.", "The resistivity times λ is 11.8 × 10⁻¹⁶ Ω m² along b, 26.2 along a and 37.8 along c, with a harmonic mean of 20.1.", "The remaining notes are on the crystal's structure and ground state.", "Another structure of this formula, one built by analogy with a form of CaPdAl, in space group Pbcm, lies 30 meV per atom below the crystal."]}, "run_times": {"this_property": ["r²SCAN single point with band energies, 10 runs (12 atoms, 168 k-points): from 9 s (bands at 60 k-points) to 37 s (bands at 1,116 k-points) on 16 vCPUs, summing to 3.9 min.", "BoltzTraP2, band interpolation and Boltzmann transport, 5 runs (12 atoms, 7 bands): from 5 s (60 irreducible k-points) to 28 s (2,232 irreducible k-points) on 4 vCPUs (Intel Xeon), summing to 52 s.", "Together these used 65 vCPU-minutes."]}}